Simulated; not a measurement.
{"formula": "Ba4AsSe3", "space_group": "I4/mmm", "property": "band gap", "method": {"name": "HSE06, without phonons or spin–orbit coupling", "program": "dft", "known_error": "In our tests HSE06 left no gap in two magnets that are measured to have one of about 1 eV or more."}, "notes": ["The calculation keeps the crystal's symmetry, so it could miss a gap that needs orbitals or charges to order, or atoms to pair.", "The remaining notes are on the crystal's structure and ground state.", "r²SCAN+rVV10 can give a metal moments that are too large, or that the real one lacks, and can choose the wrong order."], "caution": "The crystal's structure or ground state is in some doubt; see the notes after the results.", "values": {"band_gap_eV": 0.0, "sizes_of_the_largest_moments_within_atomic_spheres_μB": {"As": 0.59}}, "structure": {"cell": {"a": 6.602, "c": 13.334}, "sites": [["Ba", "4c", 0, 0.5, 0], ["Ba", "4e", 0, 0, 0.2539], ["As", "2a", 0, 0, 0], ["Se", "2b", 0, 0, 0.5], ["Se", "4d", 0, 0.5, 0.25]], "relaxed_in": "r²SCAN+rVV10", "starting_structure": "a calculated one from the Alexandria database"}, "ground_state": {"method": "r²SCAN+rVV10", "program": "dft", "energy_above_hull_meV_per_atom": 106, "band_gap_eV": 0.0, "magnetic_order": "antiferromagnetic", "kind_of_order_is_decided_in_this_method": false}, "notes_on_the_results": {"notes": ["The valence and conduction bands overlap, by at least 0.52 eV.", "The remaining notes are on the crystal's structure and ground state.", "The magnetic order is undecided, since the lowest states are too close to rank with confidence.", "In its magnetic order, a distortion shifts atoms by up to 0.03 Å, which is averaged out in the structure that is given."]}, "run_times": {"this_property": ["HSE06 single point with band energies (32 atoms, 9 k-points, bands at 3 k-points, spin-polarised): 5.3 min on 32 vCPUs (Intel Xeon)."]}}